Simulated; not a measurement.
{"fragment": "CC(O)O", "formula": "C2O2", "face": "Mo(110)", "about": "Part of a network of reactions for the thermal atomic layer deposition of Mo on itself. The slab was cut from the crystal at rev-vdW-DF2's lattice (a = 3.149 Å), and is 6.7 Å thick, with its lowest 50% of atoms held. In rev-vdW-DF2's tests of this slab with Cl, CO and an adatom, a finer k-mesh than the energies' moved an energy of adsorption by up to 0.03 eV (1.5%), a wider cell (where the site was the same) by 0.02 eV (0.8%), and more held layers by 0.02 eV (0.9%), where the percentages are of those energies' mean size. ", "method": "Plane-wave PAW DFT. rev-vdW-DF2 made the structures and vibrations, from starts that learned potentials proposed, and r²SCAN+rVV10, optB88-vdW and RPBE are single points on those structures. optB88-vdW is close kin to rev-vdW-DF2, so their agreement shows little, and RPBE has no dispersion, so it binds large fragments too weakly. A star marks what is adsorbed. Each fragment is alone in its cell on a clean face, where a film that grows is crowded and rough. Energies are electronic, with no zero-point energy unless they say so. The slab is Mo64, with its lowest 32 atoms held, in a cell of 1.12 nm² by 22.5 Å, with a dipole correction. Its k-mesh is 2×2 shifted for structures and 3×3 for energies, which are extrapolated from a Gaussian smearing of 0.2 eV. Each energy had a search for lower electronic states. rev-vdW-DF2's also tested for a magnet, and the other methods have spin only where it found one. Free molecules and solids were relaxed in rev-vdW-DF2 too, in cells and meshes of their own, and each method has one cutoff for them and the slab. Atoms count as bonded within 1.22 times the sum of their covalent radii plus 0.1 Å, and hollows of different stacking aren't told apart. Wavenumbers are with the slab held still, so by the reduced mass the stretch of a bond to one of its atoms is too low, by up to about half where that atom is much the lighter.", "search": "The learned potential PET-MAD relaxed 112 starts, which were made by docking it at random sites. It then tried 64 changes to the lowest. Another learned potential relaxed 144 more starts. DFT relaxed 5 of the proposed structures.", "known_errors": ["Against 9 binding energies of H, O and small molecules on Ru, Rh and Ir, derived from measurements, the mean absolute error was 0.33 eV (29% of the mean size) in rev-vdW-DF2, 0.49 (43%) in r²SCAN+rVV10, 0.33 (29%) in optB88-vdW and 0.29 (25%) in RPBE. In rev-vdW-DF2, all of them were too strong. RPBE's error is mostly that of NH₃ and two alkanes, which it binds too weakly or not at all. In rev-vdW-DF2, 7 differences between them of over 0.2 eV (0.61 on average) were 25% off, and 100% had the right sign. So rev-vdW-DF2 missed our pass mark (0.2 eV and 25%, with differences under 50% off and 85% right in sign). Trends between faces are barely tested. No measured case had a halogen, a precursor or a large ligand, or was on Mo or a compound.", "No measured case had B, Si, P, a bare cluster or a C–C scission, and the error in an energy of formation grows with each atom.", "A random 75 early fragments were searched again, about three times as hard and from another seed. In rev-vdW-DF2 that found a state over 0.1 eV lower (3% of a mean formation energy) in 6 of them, by at most 0.8 eV. The larger ones among them had had about 50 to 65 starts on PET-MAD, where later ones have 112."], "first_starts_that_became_something_else_on_PET-MAD": {"CCO* + O*": 25}, "formation_energy_eV": {"reaction": "2 CH4(g) + 2 H2O(g) → CC(O)O* + 6 H2(g)", "rev-vdW-DF2": 1.79, "r²SCAN+rVV10": 2.01, "optB88-vdW": 1.72, "RPBE": 3.13, "range": "1.41 eV, 65% of their mean size (0.29 eV without RPBE)", "signs": "agree"}, "in_rev-vdW-DF2": {"bonded": "C to 3 Mo; C to 2 Mo; O to 2 Mo (×2)", "bonds_to_the_slab_Å": {"C1–Mo(s)": [2.07, 2.18, 2.24], "C2–Mo(s)": [2.28, 2.5], "O3–Mo(s)": [2.18, 2.23], "O4–Mo(s)": [2.16, 2.42]}, "own_bonds_Å": {"C1–C2": 1.43, "C2–O3": 1.35, "C2–O4": 1.34}, "bader_charge_e": -1.89, "bader_charges_e": {"C1": -0.78, "C2": 1.06, "O3": -1.09, "O4": -1.08}, "work_function_eV": {"clean": 4.84, "with_it": 4.98}, "d_band_centre_of_the_bonded_atoms_when_clean_eV": -0.21, "largest_move_of_a_slab_atom_Å": 0.18, "wavenumbers_cm-1": "175 198 280 339 345 482 570 621 632 909 1120 1183", "poses_and_their_eV_above_it_on_the_structures_mesh": [["C to 3 Mo; C to 2 Mo; O to 2 Mo (×2)", 0.0], ["C to 3 Mo; C to 2 Mo; O to 1 Mo; O to 2 Mo", 0.04], ["C to 3 Mo; C to 1 Mo; O to 2 Mo", 0.08], ["C to 3 Mo (×2); O to 2 Mo (×2)", 0.12], ["C to 3 Mo; O to 1 Mo", 0.37]], "structure_Å": "C1 0.00 0.00 1.38; C2 -0.19 1.35 1.80; O3 0.88 2.17 1.76; O4 -1.41 1.92 1.83; Mo(s) -0.32 -1.63 0.14; Mo(s) -1.42 0.85 -0.04; Mo(s) 1.60 0.94 0.12; Mo(s) 0.58 3.55 0.03; Mo(s) -2.17 3.44 0.12"}, "run_times": ["a search for a fragment's poses with the learned potential PET-MAD (68 atoms): 277 s on 16 vCPUs (AMD EPYC).", "relaxations with a learned potential, and not DFT (68 atoms): 16 s on one shared H100.", "rev-vdW-DF2 relaxation of a slab, 6 runs (64 to 68 atoms): 29 to 141 s each on 16 vCPUs (AMD EPYC, Intel Xeon).", "rev-vdW-DF2 single point on a slab, with a search for lower electronic states, 4 runs (64 to 68 atoms): 19 to 874 s each on 16 vCPUs (AMD EPYC, Intel Xeon).", "r²SCAN+rVV10 single point on a slab, with a search for lower electronic states, 2 runs (64 to 68 atoms): 123 to 124 s each on 16 vCPUs (AMD EPYC).", "optB88-vdW single point on a slab, with a search for lower electronic states, 2 runs (64 to 68 atoms): 37 to 56 s each on 16 vCPUs (AMD EPYC).", "RPBE single point on a slab, with a search for lower electronic states, 2 runs (64 to 68 atoms): 32 to 34 s each on 16 vCPUs (AMD EPYC).", "rev-vdW-DF2 force constants of an adsorbate by finite differences in the DFT code (68 atoms): 988 s on 16 vCPUs (Intel Xeon)."]}